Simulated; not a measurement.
{"formula": "Li2ScIO6", "space_group": "R3", "property": "point defect", "of": {"defect": "Cl on O's site", "site": ["O", "9b", 0.0116, 0.3794, 0.4465]}, "method": {"name": "r²SCAN supercell at one k-point, searched from several starting structures in PBEsol, corrected for its size, and set against HSE06's band edges", "program": "VASP 6.6.1, with our DFT code for the band edges and the permittivity, and pydefect 0.10.1 for the correction"}, "notes": ["Charges from +1 to −1 were calculated, in a supercell of 80 atoms whose images lie 10.2 Å apart. There, at one mean-value k-point, away from Γ, VASP relaxed twelve defect structures with PBEsol, and then, with r²SCAN, the best at each charge that the defect held. A relaxation stops, often at its first step in the second functional, once it is predicted to gain under 4 meV more in the first or 8 meV in the second, and that gain is counted. One that runs out of steps may have up to 50 meV left. The size correction (after Kumagai and Oba) uses a static permittivity of 13.2 to 19.9 by axis. Of two sites it is on the one that is lowest at a charge of +1, by 0.01 eV in PBEsol. Its other charges were started only there, and on another site its levels may differ.", "Only the nearest neighbours are listed, so longer bonds may be left out.", "The remaining notes are on the crystal's structure and ground state.", "The gap in r²SCAN is typically 20 to 30% too narrow, by our tests."], "caution": "Some of these results are doubtful; see the notes after them.", "structure": {"cell": {"a": 5.124, "c": 13.735}, "sites": [["Li", "3a", 0, 0, 0], ["Li", "3a", 0, 0, 0.4889], ["Sc", "3a", 0, 0, 0.2123], ["I", "3a", 0, 0, 0.706], ["O", "9b", 0.0116, 0.3794, 0.4465], ["O", "9b", 0.0502, 0.6836, 0.2892]], "relaxed_in": "r²SCAN", "starting_structure": "a calculated one from the Alexandria database"}, "values": {"stable_charges": null, "transition_levels": null, "formation_energy_with_fermi_level_at_valence_band_top_eV": null, "formation_energy_with_fermi_level_in_mid_gap_eV": null}, "ground_state": {"method": "r²SCAN", "program": "our DFT code", "energy_above_hull_meV_per_atom": 0, "magnetic_order": "none"}, "notes_on_the_results": {"notes": ["The band edges are HSE06's, by our DFT code, 4.7 eV apart. Aligned by the mean electrostatic potential, HSE06's valence-band top lies 0.84 eV below r²SCAN's, and its conduction-band bottom 0.44 eV above r²SCAN's, whose gap is 3.39 eV with the supercell's settings. These values leave out spin–orbit coupling, which hardly changes the ground state's gap. Unless it is said below, a deep level stays put while those edges move, so its depth changes by that edge's shift.", "The defect's levels aren't settled, since at a charge of −1 a run didn't finish or didn't settle.", "The study goes on without counting those runs of the defect, so none of the numbers below is settled. As the Fermi level rises through the gap, the defect's charge goes from +1 to 0, then −1. (+1/0) lies 3.21 eV above the valence-band top and 1.45 eV below the conduction-band bottom. (0/−1) lies 3.27 eV above the valence-band top and 1.39 eV below the conduction-band bottom. A missing state could only deepen the donor level.", "At a charge of +1, it has 2 Li at 2.22 to 2.51 Å, 1 I at 2.35 Å and 1 Sc at 2.47 Å, where O had 1 I at 1.87 Å, 2 Li at 2.00 to 2.28 Å and 1 Sc at 2.15 Å, and lies 0.3 Å off the site. At a charge of 0, with one unpaired electron and 86% of the atoms' spin on one I, four O and one Cl, it has 2 Li at 2.15 to 2.50 Å, 1 Sc at 2.39 Å and 1 I at 2.49 Å, where O had 1 I at 1.87 Å, 2 Li at 2.00 to 2.28 Å and 1 Sc at 2.15 Å, and lies 0.5 Å off the site. At a charge of −1, it has 2 Li at 2.11 to 2.49 Å, 1 Sc at 2.36 Å and 1 I at 2.56 Å, where O had 1 I at 1.87 Å, 2 Li at 2.00 to 2.28 Å and 1 Sc at 2.15 Å, and lies 0.6 Å off the site.", "Formation energy, not settled: 3.33 eV with the Fermi level in mid-gap (1.00 eV at the valence-band top and 2.82 eV at the conduction-band bottom), with chemical potentials, counted from the elements at 0 K, of −1.20 eV for Cl and −0.18 eV for O, in equilibrium with Cl₂ gas at 1000 K and 1 bar, I₂ gas at 1000 K and 1 bar, solid Sc₂O₃ from the Materials Project and solid Li₅IO₆ (structure by analogy). By these energies the crystal can't form from I₂ and O₂ at 1000 K and 1 bar (−1.06 eV for I and −1.10 eV for O), so the growth that needs the least of those gases is taken, whether or not it is the best.", "At a charge of 0 the defect can capture a hole from the valence-band top, which frees 3.21 eV. Its luminescence isn't settled, since its levels aren't, so these numbers are only for information. The atoms then move, by 1.8 amu^½ Å in mass-weighted distance, and give 1.19 eV to phonons, so the emission peaks at 2.02 eV. Of that relaxation, 0.38 eV is the correction for the cell's size, mostly for the ions' polarisation beyond it. The motion and its forces are only those within the cell. By the forces that set off that motion, the phonons' mean energy is 70 meV, and so the Huang–Rhys factor is 17. That makes the band 0.68 eV wide at half its height in the cold, and 0.73 eV at 300 K. The two states' parabolas cross 0.85 eV up, which is the classical barrier to capture without light. Any error in HSE06's gap passes into these energies.", "At a charge of −1 at least one starting structure didn't settle, or rearranged the whole cell, and is left out."], "on_the_method": {"known_error": "Twenty donors' levels were 0.15 eV from measured ones on average, but the seven deeper than 0.1 eV were 0.4 off and the worst 1.4; formation energies were 0.5 eV off for Schottky and Frenkel pairs, nearly all in halides, and a like calculation of neutral oxygen vacancies was 0.8 eV off."}}, "run_times": {"this_property": ["Our DFT code, r²SCAN single point (10 atoms, 98 k-points): 10 s on 4 vCPUs (Intel Xeon).", "Our DFT code, HSE06 single point with band energies (10 atoms, 4×4×4 k-mesh, bands at 1 k-point): 15 s on 16 vCPUs (Intel Xeon).", "Our DFT code, r²SCAN single point with band energies (10 atoms, 6×6×6 k-mesh, bands at 4 k-points): 16 s on 4 vCPUs (Intel Xeon).", "Our DFT code, r²SCAN DFPT Γ-point phonons, permittivity and Born charges with their ground state (10 atoms, 98 k-points, further k-points of its own for the field's response): 22 s on 16 vCPUs (Intel Xeon).", "pydefect, finite-size charge corrections, 12 runs: 1 to 2 s each on 4 vCPUs (AMD EPYC), summing to 22 s.", "Its runs, timed or not, include those on the perfect crystal, and any on an element, but not those behind its hull of competing phases."]}}